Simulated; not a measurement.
{"formula": "Sr2TiWO6", "space_group": "P-1", "property": "band gap and magnetic moments under pressure", "method": {"name": "r²SCAN+U (U = 1.4 eV on Ti and 3 eV on W), from cells of slightly less and more volume with the shape and atoms relaxed, at 0 K", "program": "dft", "known_error": "In our tests of r²SCAN on nine mostly stiff crystals without moments, the gap's dE/d ln V was on average 1.0 eV from the measured one and its dE/dP 7 meV per GPa, though a soft crystal's error per GPa can be many times that, and those tests say nothing of a magnet's slopes."}, "notes": ["The slopes leave out spin–orbit coupling, which can change them.", "The remaining notes are on the crystal's structure and ground state.", "The gap in r²SCAN+U may be too narrow, but a U on Mo or W can also open a gap in a crystal that is really a metal.", "The magnetic orders were compared without spin–orbit coupling, which is strong on W, and can change which is lowest.", "r²SCAN+U can choose the wrong magnetic order, or give one to a crystal that really has none.", "With a U, an order of the d orbitals can distort a crystal far more than it really does."], "caution": "The crystal's structure or ground state is in some doubt; see the notes after the results.", "structure": {"cell": {"a": 5.547, "b": 5.547, "c": 5.594, "alpha": 60.62, "beta": 60.68, "gamma": 89.94}, "sites": [["Sr", "2i", 0.2504, 0.7488, 0.5001], ["Ti", "1a", 0, 0, 0], ["W", "1e", 0.5, 0.5, 0], ["O", "2i", 0.209, 0.2799, 0.0071], ["O", "2i", 0.2373, 0.252, 0.5132], ["O", "2i", 0.2902, 0.7937, 0.9867]], "relaxed_in": "r²SCAN+U (U = 1.4 eV on Ti and 3 eV on W)", "starting_structure": "a calculated one from the Alexandria database"}, "values": {"gap_slope_with_pressure_meV_per_GPa": null, "gap_slope_with_log_volume_eV": null, "least_direct_gap_slope_with_log_volume_eV": null, "log_moment_slope_with_log_volume": null, "hydrostatic_bulk_modulus_GPa": null}, "ground_state": {"method": "r²SCAN+U", "program": "dft", "energy_above_hull_meV_per_atom": 45, "band_gap_eV": 0.31, "band_gap_with_spin_orbit_eV": 0.3, "magnetic_order": "antiferromagnetic"}, "notes_on_the_results": {"notes": ["Under pressure the cell's shape doesn't follow smoothly, so the numbers that follow may be far off, and don't count as results. With 1% less and more volume (steps of 0.01 in ln V), and the shape and atoms relaxed, in the same magnetic order, the pressure changes by +3.71 and −5.71 GPa, which is a bulk modulus of 471 GPa. Each 1% of volume changes a by 0.39%, b by 0.36% and c by −0.07%, and the angles too. The r²SCAN+U gap changes by +20 meV when squeezed and by +39 meV when stretched. Those make no single slope. The squeezed side alone gives a dE/d ln V of −2.04 eV and the stretched side 3.87, and neither counts as a result. The least direct gap changes by +122 meV when squeezed and by +139 meV when stretched. Those make no single slope. The squeezed side alone gives a dE/d ln V of −12.21 eV and the stretched side 13.85, and neither counts as a result. The integral of the spin density's size, which is 0.18 μB per atom, changes by +0.24% when squeezed and by +1.08% when stretched. Those make no single slope, as where the spin state changes. The squeezed side alone gives a d ln m/d ln V of −0.24 and the stretched side 1.08, and neither counts as a result.", "The remaining notes are on the crystal's structure and ground state.", "The crystal's relaxation began in space group C2/m with 10 atoms in the primitive cell, and didn't keep that symmetry.", "The lowest calculated mixture of competing phases rests on the fitted energy of W, with which that metal's compounds are usually off by 0.1 eV for each of its atoms, and seldom by over 0.3. Alloys and other metal-rich compounds of W are left out in r²SCAN+U, and one of them might lower the mixture."]}, "run_times": {"this_property": ["r²SCAN+U relaxation in a fixed cell, 11 runs (20 atoms, 150 k-points, spin-polarised): from 45 s to 82 s (both of those: 5 steps) on 16 vCPUs, summing to 12 min.", "r²SCAN+U single point with band energies, 3 runs (20 atoms, 150 k-points, bands at 67 k-points, spin-polarised): 26 to 35 s each on 16 vCPUs, summing to 92 s.", "Together these used 3.6 vCPU-hours."]}}